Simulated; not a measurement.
{"formula": "AgV2(P2O7)2", "space_group": "P-1", "property": "refractive index and optical absorption", "method": {"name": "r²SCAN+U by independent particles, moved to HSE06's gap, without excitons, local fields, phonons or spin–orbit coupling", "program": "dft", "known_error": "We have no test on magnets, and in our tests on 54 other crystals with direct gaps over 1.2 eV, it missed the refractive index measured below the gap by 3% on average."}, "notes": ["HSE06 can hold up moments and open a false gap in a compound that is really a metal, as many with one d electron or a mixed valence are.", "The onsets share the error of HSE06's gap. In our tests on seven magnetic oxides of Ti or V, HSE06's gap was 0.9 to 2.2 eV wider than the measured one.", "Coordinates of k are in the reciprocal axes of the conventional cell.", "The remaining notes are on the crystal's structure and ground state.", "In our tests on oxides, the gap in r²SCAN with a U missed measured ones by 0.5 eV on average, and was about as often too wide as too narrow.", "r²SCAN+U can choose the wrong magnetic order, or give one to a crystal that really has none."], "caution": "Some of these results are doubtful; see the notes after them.", "values": {"refractive_index_at_long_wavelengths": 1.92, "electronic_permittivity": 3.7, "refractive_index_at_589_nm": 1.46, "refractive_index_at_589_nm_by_polarisation": {"at 38° from c": 0.8, "at 34° from b": 1.73, "at 37° from a": 1.83}, "birefringence_at_long_wavelengths": 0.285, "birefringence_at_589_nm": 1.025, "abbe_number": null, "onset_of_direct_absorption_at_1_per_μm_eV": 1.59, "onset_above_band_gap_eV": 0.01, "onset_of_direct_absorption_at_10_per_μm_eV": 1.64, "direct_absorption_at_589_nm_per_μm": 4.2, "efficiency_of_an_ideal_solar_cell_0.5_μm_thick_by_direct_absorption_percent": 25.6}, "structure": {"cell": {"a": 4.79, "b": 6.894, "c": 8.062, "alpha": 90.46, "beta": 93.91, "gamma": 105.08}, "sites": [["Ag", "1a", 0, 0, 0], ["V", "1b", 0, 0, 0.5], ["V", "1e", 0.5, 0.5, 0], ["P", "2i", 0.0044, 0.6227, 0.7518], ["P", "2i", 0.3845, 0.7687, 0.2999], ["O", "2i", 0.0973, 0.7969, 0.6385], ["O", "2i", 0.1577, 0.3248, 0.1034], ["O", "2i", 0.1882, 0.9091, 0.3144], ["O", "2i", 0.2216, 0.5496, 0.3588], ["O", "2i", 0.2543, 0.5387, 0.8077], ["O", "2i", 0.3505, 0.1746, 0.5747], ["O", "2i", 0.4568, 0.7528, 0.1218]], "relaxed_in": "r²SCAN+U (U = 1 eV on V)", "starting_structure": "a guess, made by putting other elements into another crystal's structure, and relaxing or resizing it with learned potentials"}, "ground_state": {"method": "r²SCAN+U", "program": "dft", "energy_above_hull_meV_per_atom": 0, "magnetic_order": "ferromagnetic", "kind_of_order_is_decided_in_this_method": false}, "notes_on_the_results": {"notes": ["Every transition is moved up by 1.24 eV, which makes the least direct gap 1.59 eV, as in HSE06. That is also its band gap, to within 0.02 eV.", "The transition across r²SCAN+U's least direct gap, at the zone-boundary point k = (−0.5, 0.5, 0.5), is weak: its Kane energy 2|p|²/m is 0.07 eV, as a mean over polarisations. No transition at that point up to 3.0 eV higher has a mean Kane energy of 1 eV. But absorption is strong just above that gap, so the transition across the least direct gap doesn't describe the edge.", "Some polarisation reaches 1 per μm at 1.59 eV, and at 1.74 eV all of them do, a spread of 0.15 eV. The first polarisation lies at 38° from c and the last at 50° from c, 87° apart.", "Up to 9 eV, the mean ε₂, smoothed, has peaks of 2.8 at 1.8 eV, 1.8 at 5.5 eV and 1.8 at 6.8 eV.", "Light of 589 nm lies above the direct gap, so the index there is the real part of a complex one, which we haven't tested and which can change fast with the wavelength. The mean index rises by 0.1560 from 656 to 486 nm, for an Abbe number of 2.9, which doesn't count, since the crystal absorbs at or near those wavelengths.", "The mean indices, the absorption, its onsets and the efficiency are from n and k averaged over the three principal polarisations, whose permittivities are the eigenvalues of the complex tensor. The electronic permittivity is the mean of those eigenvalues in the static limit, and so needn't be the mean index squared. At 589 nm the three polarisations have indices of 0.81, 1.73 and 1.82, and coefficients 4πk/λ of 7.9, 2.1 and 2.7 per μm. The onsets that are given for single polarisations are for linear ones, which needn't be these. Where the polarisations differ much, a real film or powder can be far from their mean, depending on its grains' size and orientation.", "Sunlight (AM1.5G) offers 26.4 mA/cm² above the band gap of 1.58 eV, of which a film 500 nm thick on a mirror, with no reflection at its front, absorbs 21.9. With only the radiative loss of a perfect absorber with that gap, a film's efficiency would be 25.6%. That is as uncertain as the absorption near the edge.", "The shift exceeds the gap that it corrects, so the strength of the absorption near the edge is uncertain. Where that absorption is strong, the index is uncertain too, even at long wavelengths. In a magnet one shift for all transitions is crude, and those within an ion's own shell, which colour many such crystals, are missing.", "The remaining notes are on the crystal's structure and ground state.", "The magnetic order is undecided, since the lowest states are too close to rank with confidence."]}, "run_times": {"this_property": ["HSE06 single point with band energies (21 atoms, 30 k-points, bands at 7 k-points, spin-polarised): 1.8 min on 16 vCPUs (AMD EPYC).", "r²SCAN+U single point with independent-particle optics, 2 runs (21 atoms, 192 k-points, spin-polarised): 1.8 min (1 k-point for the optics, 35 empty bands) and 41 min (68 empty bands) on 16 vCPUs (AMD EPYC).", "Together these used 12 vCPU-hours."]}}